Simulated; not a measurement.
{"formula": "Pt2B", "space_group": "P6_3/mmc", "property": "Bader charges", "method": {"name": "r²SCAN, with Bader's analysis of the density", "program": "our DFT code", "known_error": "In our tests on over 100 crystals, our DFT code's and VASP's mean charges of an element differed by 0.01 e in the median, and by about 0.3 e at most, in perchlorates, where our DFT code's match a calculation with all the electrons."}, "notes": ["A Bader charge is not an oxidation state: in a salt it's usually smaller, and in an alloy it also counts how the atoms share the space.", "Our own script averages the atoms' charges, and gives any maximum of the density on a bond between two like atoms of a non-metal or metalloid to those atoms.", "Electrons between the atoms, as in an electride, count as an atom's unless the density has a maximum there.", "The values leave out spin–orbit coupling.", "The remaining notes are on the crystal's structure and ground state.", "A real form can lie above another if it is made at high pressure or temperature. DFT can also misrank two forms, as r²SCAN puts rutile above anatase, and hcp Co above bcc."], "caution": "The crystal's structure or ground state is in some doubt; see the notes after the results.", "values": {"mean_charges_e": {"Pt": -0.26, "B": 0.52}, "mean_basin_volumes_Å3": {"Pt": 16.3, "B": 5.7}}, "structure": {"cell": {"a": 2.926, "c": 10.345}, "sites": [["Pt", "4f", "1/3", "2/3", 0.6162], ["B", "2c", "1/3", "2/3", 0.25]], "relaxed_in": "r²SCAN", "starting_structure": "a calculated one from the Materials Project"}, "ground_state": {"method": "r²SCAN", "program": "our DFT code", "energy_above_hull_meV_per_atom": 91, "magnetic_order": "none"}, "notes_on_the_results": {"notes": ["The remaining notes are on the crystal's structure and ground state.", "The crystal lies 91 meV per atom above another structure of this formula, one built by analogy with a form of Pd₂B, in space group Pnnm."]}, "run_times": {"this_property": ["Our DFT code, r²SCAN single point with Bader charges (6 atoms, 1,445 k-points): 11 s on 4 vCPUs (AMD EPYC)."]}}